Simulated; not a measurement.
{"formula": "Mg14CoFeO16", "space_group": "Pmmm", "property": "relaxed structure and formation energy", "method": {"name": "r²SCAN+U (U = 2.3 eV on Co and 2.5 eV on Fe)", "program": "dft", "known_error": "On oxides and halides with a U in our tests, it missed measured formation enthalpies by 0.03 eV per atom and volumes by 1% on average. Its competing phases and elements may have used any of our builds. Put on one zero, their energies agreed within 0.13 meV per atom in nine of ten, but about one magnetic run in fifty ended in another state."}, "notes": ["A learned potential took the relaxation's first steps, and DFT finished it. No distortion of lower symmetry was looked for, except any that an order of spins or orbitals brings, so the crystal may be unstable against one.", "The hull is built from a list of measured and predicted phases of these elements, in the same method. Most of those were relaxed by a learned potential and then loosely by DFT, which in a few left the potential's cell as it was.", "The energies of the metals with a U, and of O₂, F₂ and Cl₂, each have a shift that is fitted to measured formation enthalpies.", "A label such as Mg1 counts that element's sites, in the structure's order.", "The formation energy is relative to hcp Mg, Co's fitted energy, Fe's fitted energy and O₂'s fitted energy.", "In our tests on oxides, the gap in r²SCAN with a U missed measured ones by 0.5 eV on average, and was about as often too wide as too narrow.", "r²SCAN+U can choose the wrong magnetic order, or give one to a crystal that really has none."], "caution": "Some of these results are doubtful; see the notes after them.", "structure": {"cell": {"a": 4.204, "b": 8.45, "c": 8.452}, "sites": [["Mg", "1a", 0, 0, 0], ["Mg", "1e", 0, 0.5, 0], ["Mg", "2o", 0.5, 0.2495, 0], ["Mg", "2p", 0.5, 0.2472, 0.5], ["Mg", "2s", 0.5, 0, 0.2499], ["Mg", "2t", 0.5, 0.5, 0.2476], ["Mg", "4u", 0, 0.2499, 0.2502], ["Co", "1c", 0, 0, 0.5], ["Fe", "1g", 0, 0.5, 0.5], ["O", "1b", 0.5, 0, 0], ["O", "1d", 0.5, 0, 0.5], ["O", "1f", 0.5, 0.5, 0], ["O", "1h", 0.5, 0.5, 0.5], ["O", "2m", 0, 0.2496, 0], ["O", "2n", 0, 0.2467, 0.5], ["O", "2q", 0, 0, 0.2459], ["O", "2r", 0, 0.5, 0.244], ["O", "4v", 0.5, 0.2502, 0.2511]], "relaxed_in": "r²SCAN+U (U = 2.3 eV on Co and 2.5 eV on Fe)", "before_relaxation": {"source": "a calculated one from the Materials Project", "space_group": "Pmmm", "cell": {"a": 4.273, "b": 8.521, "c": 8.553}, "sites": [["Mg", "1a", 0, 0, 0], ["Mg", "1e", 0, 0.5, 0], ["Mg", "2o", 0.5, 0.2485, 0], ["Mg", "2p", 0.5, 0.2442, 0.5], ["Mg", "2s", 0.5, 0, 0.2522], ["Mg", "2t", 0.5, 0.5, 0.2481], ["Mg", "4u", 0, 0.2465, 0.2502], ["Co", "1c", 0, 0, 0.5], ["Fe", "1g", 0, 0.5, 0.5], ["O", "1b", 0.5, 0, 0], ["O", "1d", 0.5, 0, 0.5], ["O", "1f", 0.5, 0.5, 0], ["O", "1h", 0.5, 0.5, 0.5], ["O", "2m", 0, 0.2523, 0], ["O", "2n", 0, 0.2599, 0.5], ["O", "2q", 0, 0, 0.2417], ["O", "2r", 0, 0.5, 0.2502], ["O", "4v", 0.5, 0.251, 0.2511]]}}, "values": {"formation_energy_eV_per_atom": -2.83, "energy_above_hull_meV_per_atom": 10, "band_gap_eV": 2.5, "density_g_per_cm3": 3.93, "volume_Å3_per_atom": 9.38, "magnetic_order": "antiferromagnetic", "kind_of_order_is_decided_in_this_method": true, "net_moment_μB_per_formula_unit": 0.0, "dimensions_of_bonding": 3, "is_polar": false, "nearest_neighbours_Å": {"Mg–O": 2.06, "Co–O": 2.08, "Fe–O": 2.1}, "neighbours": {"Mg1, Mg2, Mg3, Mg4, Mg5, Mg6 and Mg7": "6 O at 2.06 to 2.14 Å [MgO₆ octahedron]", "Co": "6 O (2 at 2.08, 2 at 2.10 and 2 at 2.15 Å) [CoO₆ octahedron]", "Fe": "6 O (2 at 2.10, 2 at 2.14 and 2 at 2.16 Å) [FeO₆ octahedron]", "O1, O3, O5 and O9": "6 Mg at 2.09 to 2.12 Å", "O2": "4 Mg (2 at 2.09 and 2 at 2.11 Å) and 2 Co at 2.10 Å", "O4": "2 Fe at 2.10 Å and 4 Mg (2 at 2.13 and 2 at 2.14 Å)", "O6": "1 Co at 2.08 Å, 4 Mg (2 at 2.10 and 2 at 2.11 Å) and 1 Fe at 2.14 Å", "O7": "5 Mg (1 at 2.08, 2 at 2.10 and 2 at 2.11 Å) and 1 Co at 2.15 Å", "O8": "5 Mg (1 at 2.06, 2 at 2.10 and 2 at 2.11 Å) and 1 Fe at 2.16 Å"}, "shortest_distances_of_other_pairs_Å": {"Mg–Co": 2.96, "Mg–Mg": 2.97, "Mg–Fe": 2.99}, "lowest_mixture_of_other_formulas": [{"formula": "MgO", "space_group": "Fm-3m", "share_of_atoms": 0.75, "formation_energy_eV_per_atom": -3.047, "structure_is_from": "the Materials Project"}, {"formula": "Mg3CoO4", "space_group": "Pm-3m", "share_of_atoms": 0.125, "formation_energy_eV_per_atom": -2.597, "structure_is_from": "the Materials Project"}, {"formula": "MgFe2O4", "space_group": "P4_122", "share_of_atoms": 0.109, "formation_energy_eV_per_atom": -2.111, "structure_is_from": "the Materials Project"}, {"formula": "Co", "share_of_atoms": 0.016}], "energy_above_that_mixture_meV_per_atom": 10}, "notes_on_the_results": {"notes": ["Through its 6 O, each Mg shares edges with 8 to 12 Mg, 0 to 2 Co and 0 to 2 Fe, and corners with 4 to 6 Mg (Mg–O–Mg 177 to 180°), 0 to 2 Co and 0 to 2 Fe. Through its 6 O, Co shares edges with 12 Mg, and corners with 2 Mg, 2 Co (Co–O–Co 180°) and 2 Fe. Through its 6 O, Fe shares edges with 12 Mg, and corners with 2 Mg, 2 Co and 2 Fe (Fe–O–Fe 180°).", "Another structure of this formula, one from the Materials Project in space group P4/mmm, is level with the crystal, and has nearly the same volume.", "The lowest calculated mixture of competing phases rests on the fitted energy of Co, with which that metal's compounds are usually off by 0.1 eV for each of its atoms, and seldom by over 0.3. Alloys and other metal-rich compounds of Co are left out in r²SCAN+U, and one of them might lower the mixture.", "Occupations of the d shells' natural orbitals, out of 1 for each spin, with U = 2.3 eV on Co and 2.5 eV on Fe: Co, majority 1.00 × 4, 0.99 and minority 0.99 × 2, 0.15, 0.13, 0.05; Fe, majority 1.00 × 3, 0.99 × 2 and minority 0.99, 0.15, 0.10, 0.04 × 2.", "The electrons with a U may settle in several states, and this is the lowest that a search found in this cell. The orbitals with a U have less symmetry than the starting structure, and the atoms were free to follow.", "Whether the band gap is direct is left open, since the calculated cell, of 64 atoms, is nearly 32 copies of a smaller one, whose bands it folds together."]}, "run_times": {"relaxation_and_ground_state": ["The learned potential PET-OMat, first guess at the structure, which DFT may not use (32 atoms): 10 s on 4 vCPUs (Intel Xeon).", "r²SCAN+U single point, 3 runs (32 atoms, 32 k-points, spin-polarised): 61 s to 2.9 min each on 4 vCPUs, summing to 5.0 min.", "r²SCAN+U single point, 2 runs (32 atoms, 32 k-points, spin-polarised): 1.7 to 2.3 min each on 16 vCPUs (AMD EPYC).", "r²SCAN+U search for the lowest filling of the orbitals (32 atoms, 8 k-points, spin-polarised, light settings): 12 min on 4 vCPUs (AMD EPYC).", "r²SCAN+U search for the lowest filling of the orbitals (64 atoms, 4 k-points, spin-polarised, light settings): 3.5 min on 16 vCPUs (AMD EPYC).", "r²SCAN+U single point, 2 runs (32 atoms): 14 s (24 k-points, light settings) and 2.0 min (32 k-points, spin-polarised) on 4 vCPUs (AMD EPYC).", "r²SCAN+U single point, 20 runs (spin-polarised): from 11 s (32 atoms, 24 k-points, light settings) to 67 s (128 atoms, 8 k-points, light settings) on 16 vCPUs, summing to 10 min.", "r²SCAN+U single point, with its SCF unconverged (32 atoms, 32 k-points, spin-polarised): 5.5 min on 4 vCPUs (AMD EPYC).", "r²SCAN+U relaxation, 4 runs (spin-polarised): from 65 s (32 atoms, 32 k-points, 5 steps) to 3.9 min (64 atoms, 90 k-points, 5 steps) on 16 vCPUs (AMD EPYC), summing to 8.9 min.", "r²SCAN+U single point with band energies, 2 runs (64 atoms, 90 k-points, spin-polarised): 1.9 min (bands at 58 k-points) and 3.4 min (bands at 80 k-points) on 16 vCPUs (AMD EPYC).", "Together these used 10 vCPU-hours."]}}